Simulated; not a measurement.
{"material": "Nb(110) on MoB(110) (α-MoB structure)", "family": "metal films on ceramics with which they would react", "design": {"metal": "Nb(110)", "substrate": "MoB(110)"}, "interface": "Nb(110) on MoB(110) (α-MoB structure)", "metal_structure": "bcc", "model": "A clean film on a clean face, at 0 K. It is strained to a common cell with at least six of its atoms to a layer, and never to a smaller one or a multiple of that, even where the two lattices match, so it usually meets the face at many different sites. The work of adhesion is the work to part them, or twice the metal's surface energy if that is less. The contact angle follows from it by the Young–Dupré equation.", "method": "r²SCAN+rVV10 with PAW at 450 eV, in the DFT code. The learned potential PET-MAD searched for the face's reconstruction and the film's placing, and DFT relaxed the lowest that it found, with the ceramic's lower half held and the film's outer layers rigid. There is no dipole correction. Each material's crystal and surface energy, and an insulator's band edges, were calculated once beforehand, and aren't among this design's timed runs.", "check_against_measurements": {"summary": "This method failed its check. On 45 pairs that would react, changes in the work of adhesion were 1.3 J/m² from those of liquid drops, mostly read at second hand, where 0.45 was allowed and predicting none gives 0.94. Under half of the large changes had the right sign. The drops' works were divided by 0.78, for temperature. A real drop lies on the products of its reaction, while this film lies on the unreacted crystal. The angle was not scored, and the height and any barrier are unchecked.", "properties": {}}, "caution": "Some of these results are doubtful; see the notes after them.", "work_of_adhesion_J_per_m2": 4.56, "work_to_part_J_per_m2": 4.56, "work_to_part_before_sides_relax_J_per_m2": 6.01, "work_to_part_by_PET_MAD_J_per_m2": 3.97, "given_back_as_sides_relax_J_per_m2": {"film": 1.16, "ceramic": 0.29}, "contact_angle_degrees": 33, "metal_surface_energy_J_per_m2": 2.48, "ceramic_surface_energy_mean_of_both_faces_J_per_m2": 3.14, "first_layer_above_highest_ceramic_atom_angstrom": 1.71, "first_layer_to_nearest_ceramic_atom": {"Nb–Mo": {"least_angstrom": 2.56, "mean_angstrom": 2.79, "film_atoms": 10, "film_atoms_near_the_least": 6, "near_means_within_angstrom": 0.35}, "Nb–B": {"least_angstrom": 2.34, "mean_angstrom": 2.43, "film_atoms": 10, "film_atoms_near_the_least": 10, "near_means_within_angstrom": 0.35}}, "in_the_top_angstrom_of_a_cell_of_the_bare_face": "4 B and 2 Mo", "area_angstrom2": 74.5, "film_principal_strains": [0.0339, -0.0616], "angle_as_laid_between_film_shortest_in_plane_bond_and_face_shortest_repeat_degrees": 37.6, "k_mesh": [3, 3, 1], "crystals": ["MoB is indexed in I41/amd, with a = 3.111 Å, c = 16.931 Å, as DFT relaxed it. It started from the Crystallography Open Database's entry 9008953, which PET-MAD relaxed first."], "structure_relaxed_by_PET_MAD": {"cell_angstrom": [[-7.64, -4.259, 0.0], [2.214, -8.517, 0.0], [0.0, 0.0, 27.816]], "elements": ["Mo", "Mo", "Mo", "Mo", "B", "B", "B", "B", "Mo", "Mo", "Mo", "Mo", "B", "B", "B", "B", "Mo", "Mo", "Mo", "Mo", "B", "B", "B", "B", "Mo", "Mo", "Mo", "Mo", "B", "B", "B", "B", "Mo", "Mo", "Mo", "Mo", "B", "B", "B", "B", "Mo", "Mo", "Mo", "Mo", "B", "B", "B", "B", "Mo", "Mo", "Mo", "Mo", "B", "B", "B", "B", "Mo", "Mo", "Mo", "Mo", "B", "B", "B", "B", "Nb", "Nb", "Nb", "Nb", "Nb", "Nb", "Nb", "Nb", "Nb", "Nb", "Nb", "Nb", "Nb", "Nb", "Nb", "Nb", "Nb", "Nb", "Nb", "Nb", "Nb", "Nb", "Nb", "Nb", "Nb", "Nb", "Nb", "Nb", "Nb", "Nb", "Nb", "Nb", "Nb", "Nb", "Nb", "Nb", "Nb", "Nb", "Nb", "Nb"], "positions_angstrom": [[-2.713, -9.8, 5.65], [-3.82, -5.542, 5.65], [-2.713, -2.976, 5.649], [-1.606, -7.235, 5.649], [-0.396, -9.177, 5.5], [-1.502, -4.918, 5.5], [-5.03, -3.6, 5.5], [-3.923, -7.859, 5.5], [-4.807, -11.476, 6.621], [-5.914, -7.217, 6.621], [-0.62, -1.301, 6.621], [0.487, -5.56, 6.621], [-0.584, -3.583, 6.202], [0.523, -7.842, 6.202], [-4.84, -9.194, 6.207], [-5.947, -4.935, 6.207], [-4.369, -3.427, 7.715], [-3.262, -7.685, 7.715], [-1.057, -9.35, 7.715], [-2.164, -5.091, 7.715], [-1.995, -2.796, 7.713], [-0.888, -7.054, 7.713], [-3.433, -9.981, 7.712], [-4.539, -5.722, 7.712], [-5.387, -9.356, 8.771], [-6.494, -5.098, 8.771], [-0.039, -3.42, 8.771], [1.068, -7.679, 8.771], [-1.274, -1.468, 8.771], [-0.167, -5.726, 8.771], [-4.153, -11.309, 8.771], [-5.26, -7.05, 8.771], [-2.735, -9.808, 9.925], [-3.834, -5.545, 9.921], [-2.691, -2.967, 9.925], [-1.591, -7.231, 9.921], [-0.365, -9.189, 9.934], [-1.464, -4.925, 9.928], [-5.062, -3.589, 9.934], [-3.963, -7.853, 9.928], [-4.828, -11.468, 10.964], [-5.936, -7.203, 10.946], [-0.599, -1.307, 10.964], [0.508, -5.574, 10.946], [-0.744, -3.611, 10.953], [0.351, -7.88, 10.947], [-4.68, -9.166, 10.955], [-5.775, -4.898, 10.947], [-4.412, -3.395, 12.208], [-3.314, -7.668, 12.164], [-1.014, -9.379, 12.205], [-2.112, -5.106, 12.162], [-2.011, -2.809, 12.212], [-0.932, -7.066, 12.198], [-3.42, -9.966, 12.208], [-4.495, -5.709, 12.195], [-5.48, -9.335, 13.044], [-6.524, -5.037, 13.012], [0.052, -3.442, 13.044], [1.1, -7.743, 13.016], [-1.188, -1.545, 13.273], [-0.116, -5.811, 13.199], [-4.239, -11.23, 13.268], [-5.31, -6.966, 13.196], [-10.488, -20.859, 15.283], [-7.004, -19.923, 14.554], [-9.283, -18.4, 14.556], [-12.696, -18.814, 15.315], [-5.785, -17.469, 15.288], [-8.014, -15.875, 14.556], [-10.95, -16.416, 15.234], [-7.547, -13.387, 15.238], [-8.266, -22.446, 14.55], [-3.582, -19.506, 15.318], [-9.649, -22.954, 17.517], [-5.953, -20.725, 17.59], [-8.616, -20.405, 17.403], [-11.47, -20.037, 17.707], [-4.797, -18.264, 17.712], [-7.653, -17.897, 17.406], [-10.315, -17.572, 17.593], [-6.622, -15.351, 17.52], [-9.244, -14.891, 17.424], [-5.421, -12.765, 17.602], [-10.587, -21.492, 19.986], [-6.767, -19.363, 19.986], [-9.502, -18.937, 19.986], [-12.237, -18.511, 19.986], [-5.682, -16.808, 19.986], [-8.417, -16.382, 19.986], [-11.152, -15.956, 19.986], [-7.332, -13.827, 19.986], [-7.853, -21.918, 19.986], [-4.033, -19.789, 19.986], [-9.763, -22.983, 22.316], [-5.943, -20.854, 22.316], [-8.677, -20.428, 22.316], [-11.412, -20.002, 22.316], [-4.857, -18.298, 22.316], [-7.592, -17.873, 22.316], [-10.327, -17.447, 22.316], [-6.507, -15.317, 22.316], [-9.242, -14.892, 22.316], [-5.422, -12.762, 22.316]]}, "structure_relaxed_by_DFT": {"cell_angstrom": [[-7.64, -4.259, 0.0], [2.214, -8.517, 0.0], [0.0, 0.0, 27.816]], "elements": ["Mo", "Mo", "Mo", "Mo", "B", "B", "B", "B", "Mo", "Mo", "Mo", "Mo", "B", "B", "B", "B", "Mo", "Mo", "Mo", "Mo", "B", "B", "B", "B", "Mo", "Mo", "Mo", "Mo", "B", "B", "B", "B", "Mo", "Mo", "Mo", "Mo", "B", "B", "B", "B", "Mo", "Mo", "Mo", "Mo", "B", "B", "B", "B", "Mo", "Mo", "Mo", "Mo", "B", "B", "B", "B", "Mo", "Mo", "Mo", "Mo", "B", "B", "B", "B", "Nb", "Nb", "Nb", "Nb", "Nb", "Nb", "Nb", "Nb", "Nb", "Nb", "Nb", "Nb", "Nb", "Nb", "Nb", "Nb", "Nb", "Nb", "Nb", "Nb", "Nb", "Nb", "Nb", "Nb", "Nb", "Nb", "Nb", "Nb", "Nb", "Nb", "Nb", "Nb", "Nb", "Nb", "Nb", "Nb", "Nb", "Nb", "Nb", "Nb"], "positions_angstrom": [[-2.713, -9.8, 5.65], [-3.82, -5.542, 5.65], [-2.713, -2.976, 5.649], [-1.606, -7.235, 5.649], [-0.396, -9.177, 5.5], [-1.502, -4.918, 5.5], [-5.03, -3.6, 5.5], [-3.923, -7.859, 5.5], [-4.807, -11.476, 6.621], [-5.914, -7.217, 6.621], [-0.62, -1.301, 6.621], [0.487, -5.56, 6.621], [-0.584, -3.583, 6.202], [0.523, -7.842, 6.202], [-4.84, -9.194, 6.207], [-5.947, -4.935, 6.207], [-4.369, -3.427, 7.715], [-3.262, -7.685, 7.715], [-1.057, -9.35, 7.715], [-2.164, -5.091, 7.715], [-1.995, -2.796, 7.713], [-0.888, -7.054, 7.713], [-3.433, -9.981, 7.712], [-4.539, -5.722, 7.712], [-5.387, -9.356, 8.771], [-6.494, -5.098, 8.771], [-0.039, -3.42, 8.771], [1.068, -7.679, 8.771], [-1.274, -1.468, 8.771], [-0.167, -5.726, 8.771], [-4.153, -11.309, 8.771], [-5.26, -7.05, 8.771], [-2.728, -9.802, 9.909], [-3.832, -5.54, 9.911], [-2.699, -2.974, 9.91], [-1.596, -7.235, 9.912], [-0.357, -9.191, 9.925], [-1.458, -4.926, 9.908], [-5.07, -3.584, 9.925], [-3.969, -7.85, 9.908], [-4.835, -11.468, 10.959], [-5.928, -7.204, 10.939], [-0.591, -1.308, 10.959], [0.5, -5.572, 10.939], [-0.749, -3.601, 10.94], [0.349, -7.875, 10.945], [-4.679, -9.174, 10.939], [-5.778, -4.9, 10.944], [-4.413, -3.39, 12.153], [-3.319, -7.664, 12.111], [-1.014, -9.386, 12.154], [-2.109, -5.112, 12.11], [-2.012, -2.818, 12.182], [-0.922, -7.077, 12.163], [-3.416, -9.958, 12.181], [-4.506, -5.699, 12.164], [-5.466, -9.325, 13.022], [-6.527, -5.047, 13.018], [0.038, -3.451, 13.022], [1.1, -7.728, 13.018], [-1.217, -1.538, 13.233], [-0.128, -5.798, 13.152], [-4.211, -11.239, 13.234], [-5.3, -6.978, 13.152], [-10.488, -20.838, 15.215], [-7.026, -19.93, 14.497], [-9.256, -18.397, 14.498], [-12.768, -18.784, 15.312], [-5.79, -17.489, 15.216], [-8.021, -15.877, 14.511], [-10.892, -16.455, 15.202], [-7.601, -13.352, 15.2], [-8.26, -22.451, 14.51], [-3.515, -19.539, 15.312], [-9.649, -22.946, 17.424], [-5.965, -20.745, 17.555], [-8.624, -20.402, 17.334], [-11.488, -20.018, 17.619], [-4.784, -18.292, 17.621], [-7.653, -17.911, 17.335], [-10.311, -17.563, 17.559], [-6.628, -15.367, 17.424], [-9.245, -14.896, 17.352], [-5.425, -12.769, 17.561], [-10.59, -21.496, 19.87], [-6.77, -19.366, 19.87], [-9.504, -18.941, 19.87], [-12.239, -18.515, 19.87], [-5.684, -16.811, 19.87], [-8.419, -16.385, 19.87], [-11.154, -15.96, 19.87], [-7.334, -13.83, 19.87], [-7.855, -21.922, 19.87], [-4.035, -19.792, 19.87], [-9.765, -22.986, 22.2], [-5.945, -20.857, 22.2], [-8.68, -20.431, 22.2], [-11.414, -20.005, 22.2], [-4.86, -18.302, 22.2], [-7.594, -17.876, 22.2], [-10.329, -17.45, 22.2], [-6.509, -15.321, 22.2], [-9.244, -14.895, 22.2], [-5.424, -12.766, 22.2]]}, "notes_on_the_results": {"warnings": ["The first layer's atoms have moved sideways against one another by 0.6 Å in rms, so that layer has turned or rearranged under the rest of the film, and the results are for that structure. In PET-MAD this placing takes 3.97 J/m² to part, against a median of 3.82 for all 16.", "By PET-MAD's energies of known phases, these two would react, by 0.22 eV an atom. This is their contact before any new phase has grown."]}, "run_times": ["search of a film's placings with PET-MAD (104 atoms): 67 s on 16 vCPUs (Intel Xeon).", "r²SCAN+rVV10 relaxation of a slab, 5 runs (40 to 104 atoms): 27 to 532 s each on 16 vCPUs (AMD EPYC, Intel Xeon)."]}